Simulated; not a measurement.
{"formula": "Sr(ClO4)2·4H2O", "space_group": "P-1", "property": "electric field gradients and quadrupole couplings", "method": {"name": "r²SCAN+rVV10", "program": "dft", "known_error": "In our tests on 74 crystals, 83 quadrupole couplings of various elements lay typically 10% from the measured ones, and within 25% four times in five, though small ones can be far off."}, "notes": ["The gradients are for atoms at rest. Vzz is the tensor's principal value of largest size. A coupling is the size of eQVzz/h, for the isotope's tabulated quadrupole moment Q (Stone, IAEA, INDC(NDS)-0833, 2021). A site's number counts its element's sites in the structure's order.", "Our tests had no ²H. Where water or a CH₃, NH₃ or NH₄ group turns, a measured coupling is an average, and can be far smaller.", "The remaining notes are on the crystal's structure and ground state.", "The gap in r²SCAN+rVV10 is typically 20 to 30% too narrow, by our tests."], "caution": "Some of these results are doubtful; see the notes after them.", "structure": {"cell": {"a": 7.034, "b": 7.36, "c": 9.736, "alpha": 87.54, "beta": 86.65, "gamma": 72.6}, "sites": [["Sr", "2i", 0.0423, 0.428, 0.226], ["H", "2i", 0.0817, 0.2169, 0.9696], ["H", "2i", 0.1503, 0.7315, 0.0271], ["H", "2i", 0.2305, 0.6694, 0.5197], ["H", "2i", 0.2468, 0.4527, 0.5117], ["H", "2i", 0.2704, 0.1425, 0.4686], ["H", "2i", 0.3463, 0.0417, 0.122], ["H", "2i", 0.4312, 0.2008, 0.3798], ["H", "2i", 0.4467, 0.1905, 0.0624], ["Cl", "2i", 0.1375, 0.0171, 0.7146], ["Cl", "2i", 0.4729, 0.6615, 0.2051], ["O", "2i", 0.0136, 0.0803, 0.2731], ["O", "2i", 0.0405, 0.6788, 0.0166], ["O", "2i", 0.0431, 0.2167, 0.682], ["O", "2i", 0.1859, 0.5685, 0.5636], ["O", "2i", 0.2386, 0.9962, 0.8416], ["O", "2i", 0.2924, 0.2466, 0.4116], ["O", "2i", 0.2797, 0.9365, 0.6021], ["O", "2i", 0.3235, 0.177, 0.1044], ["O", "2i", 0.3237, 0.42, 0.8464], ["O", "2i", 0.3822, 0.5102, 0.232], ["O", "2i", 0.3654, 0.7879, 0.0953], ["O", "2i", 0.4625, 0.7683, 0.326]], "relaxed_in": "r²SCAN+rVV10", "starting_structure": "a calculated one from the Materials Project"}, "values": {"sites": {"Sr": {"Vzz_1e21_V_per_m2": 4.85, "asymmetry": 0.37, "isotope": "87Sr", "quadrupole_coupling_size_MHz": 35.8, "highest_NQR_line_MHz": 5.89}, "H1": {"Vzz_1e21_V_per_m2": 3.84, "asymmetry": 0.09, "isotope": "2H", "quadrupole_coupling_size_MHz": 0.265, "highest_NQR_line_MHz": 0.205}, "H2": {"Vzz_1e21_V_per_m2": 3.76, "asymmetry": 0.11, "isotope": "2H", "quadrupole_coupling_size_MHz": 0.26, "highest_NQR_line_MHz": 0.202}, "H3": {"Vzz_1e21_V_per_m2": 4.28, "asymmetry": 0.11, "isotope": "2H", "quadrupole_coupling_size_MHz": 0.296, "highest_NQR_line_MHz": 0.23}, "H4": {"Vzz_1e21_V_per_m2": 3.41, "asymmetry": 0.15, "isotope": "2H", "quadrupole_coupling_size_MHz": 0.236, "highest_NQR_line_MHz": 0.186}, "H5": {"Vzz_1e21_V_per_m2": 3.91, "asymmetry": 0.12, "isotope": "2H", "quadrupole_coupling_size_MHz": 0.27, "highest_NQR_line_MHz": 0.211}, "H6": {"Vzz_1e21_V_per_m2": 3.91, "asymmetry": 0.13, "isotope": "2H", "quadrupole_coupling_size_MHz": 0.27, "highest_NQR_line_MHz": 0.211}, "H7": {"Vzz_1e21_V_per_m2": 3.99, "asymmetry": 0.11, "isotope": "2H", "quadrupole_coupling_size_MHz": 0.276, "highest_NQR_line_MHz": 0.215}, "H8": {"Vzz_1e21_V_per_m2": 4.07, "asymmetry": 0.13, "isotope": "2H", "quadrupole_coupling_size_MHz": 0.282, "highest_NQR_line_MHz": 0.22}, "Cl1": {"Vzz_1e21_V_per_m2": -0.51, "asymmetry": 0.68, "Vzz_axis": "at 26° to its shortest bond (to O)", "isotope": "35Cl", "quadrupole_coupling_size_MHz": 1.02, "highest_NQR_line_MHz": 0.545}, "Cl2": {"Vzz_1e21_V_per_m2": -1.15, "asymmetry": 0.86, "Vzz_axis": "towards a neighbouring O", "isotope": "35Cl", "quadrupole_coupling_size_MHz": 2.27, "highest_NQR_line_MHz": 1.27}, "O1": {"Vzz_1e21_V_per_m2": 19.6, "asymmetry": 0.04, "isotope": "17O", "quadrupole_coupling_size_MHz": 12.1, "highest_NQR_line_MHz": 3.64}, "O2": {"Vzz_1e21_V_per_m2": -13.3, "asymmetry": 0.87, "isotope": "17O", "quadrupole_coupling_size_MHz": 8.21, "highest_NQR_line_MHz": 2.22}, "O3": {"Vzz_1e21_V_per_m2": 19.8, "asymmetry": 0.01, "isotope": "17O", "quadrupole_coupling_size_MHz": 12.3, "highest_NQR_line_MHz": 3.68}, "O4": {"Vzz_1e21_V_per_m2": -14.9, "asymmetry": 0.78, "isotope": "17O", "quadrupole_coupling_size_MHz": 9.25, "highest_NQR_line_MHz": 2.54}, "O5": {"Vzz_1e21_V_per_m2": 19.4, "asymmetry": 0.05, "isotope": "17O", "quadrupole_coupling_size_MHz": 12.0, "highest_NQR_line_MHz": 3.6}, "O6": {"Vzz_1e21_V_per_m2": -14.4, "asymmetry": 0.76, "isotope": "17O", "quadrupole_coupling_size_MHz": 8.93, "highest_NQR_line_MHz": 2.46}, "O7": {"Vzz_1e21_V_per_m2": 19.8, "asymmetry": 0.05, "isotope": "17O", "quadrupole_coupling_size_MHz": 12.3, "highest_NQR_line_MHz": 3.68}, "O8": {"Vzz_1e21_V_per_m2": -14.9, "asymmetry": 0.77, "isotope": "17O", "quadrupole_coupling_size_MHz": 9.23, "highest_NQR_line_MHz": 2.54}, "O9": {"Vzz_1e21_V_per_m2": 19.6, "asymmetry": 0.01, "isotope": "17O", "quadrupole_coupling_size_MHz": 12.2, "highest_NQR_line_MHz": 3.65}, "O10": {"Vzz_1e21_V_per_m2": 19.6, "asymmetry": 0.05, "isotope": "17O", "quadrupole_coupling_size_MHz": 12.1, "highest_NQR_line_MHz": 3.64}, "O11": {"Vzz_1e21_V_per_m2": 20.0, "asymmetry": 0.06, "isotope": "17O", "quadrupole_coupling_size_MHz": 12.4, "highest_NQR_line_MHz": 3.71}, "O12": {"Vzz_1e21_V_per_m2": 19.1, "asymmetry": 0.02, "isotope": "17O", "quadrupole_coupling_size_MHz": 11.8, "highest_NQR_line_MHz": 3.55}}}, "ground_state": {"method": "r²SCAN+rVV10", "program": "dft", "energy_above_hull_meV_per_atom": 34, "magnetic_order": "none"}, "notes_on_the_results": {"notes": ["By Löwdin's projections, Cl1's p orbital along the axis of Vzz holds 1.00 electrons, and the two across it 1.01 each on average; Cl2's p orbital along the axis of Vzz holds 0.99 electrons, and the two across it 1.01 each on average. These counts move charge from anions to cations, so they compare only between sites with like neighbours, and to about 0.03 electron. In our tests an imbalance of under 0.2 electron followed the gradient poorly.", "Where the asymmetry is near 1, Vzz's sign and axis say little."]}, "run_times": {"this_property": ["r²SCAN+rVV10 single point with electric field gradients (46 atoms, 90 k-points): 25 s on 16 vCPUs (AMD EPYC).", "r²SCAN+rVV10 single point (46 atoms, 90 k-points): 36 s on 16 vCPUs (AMD EPYC).", "Together these used 16 vCPU-minutes."]}}